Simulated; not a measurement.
{"step": "HCl* → Cl* + H*", "covered_by": "Cl*, 10 in the cell, or 8.6 a nm²", "face": "Al₃Sc(111)", "about": "Part of a network of reactions for the thermal atomic layer deposition of Al3Sc on itself. The slab was cut from the crystal at rev-vdW-DF2's lattice (a = 4.094 Å), and is 7.3 Å thick, with its lowest 50% of atoms held and Al and Sc outermost. In rev-vdW-DF2 it had the lowest surface energy of 9 endings of 5 low-index faces that aren't polar, each in its smallest cell, at chemical potentials midway between those of the film's equilibria with its two neighbouring solids. In rev-vdW-DF2's tests of this slab with Cl, CO and an adatom, a finer k-mesh than the energies' moved an energy of adsorption by up to 0.03 eV (2.3%), a wider cell (where the site was the same) by 0.04 eV (2.8%), and more held layers by 0.11 eV (7.6%), where the percentages are of those energies' mean size.", "method": "Plane-wave PAW DFT in our DFT code. rev-vdW-DF2 made the structures and vibrations, from starts that learned potentials proposed, and r²SCAN+rVV10, optB88-vdW and RPBE are single points on those structures. optB88-vdW is close kin to rev-vdW-DF2, so their agreement shows little. RPBE has no dispersion, so it binds large fragments too weakly, to the slab and to each other. A star marks what is adsorbed. Energies are electronic, with no zero-point energy unless they say so. PET-MAD ran with D3 dispersion. The slab is Al48Sc16, with its lowest 32 atoms held, in a cell of 1.16 nm² by 25 Å, with a dipole correction. Its k-mesh is 2×2 shifted for structures and 3×3 shifted for energies, which are extrapolated from a Gaussian smearing of 0.2 eV. Each energy had a search for lower electronic states. rev-vdW-DF2's also tested for a magnet, and the other methods have spin only where it found one. In a bond or a structure the slab's atoms are marked (s) and the layer's (l), and z is from the slab's highest atom under the layer alone. Atoms count as bonded within 1.22 times the sum of their covalent radii plus 0.1 Å, and hollows of different stacking aren't told apart. Wavenumbers are with the slab held still, so by the reduced mass the stretch of a bond to one of its atoms is too low, by up to about half where that atom is much the lighter. The layer is held still too, so the stretch of a heavy atom's bond to one of its light atoms can be several times too low. The layer's copies are spectators, and whatever the equation names is added to them. Every structure has that same count, which stay whole on the slab but are arranged anew, and its energy is taken against the layer alone, as its own search arranged it, which needn't be the lowest way. What is added can squeeze the spectators into the rest of a small cell, which can cost more than on a wide face at this coverage. Only a metal atom that is added, bare or in a complex, may bond to spectators, and not if one of its ligands is their like. Any other bond to one counts as another species, and so as another step. Whether such a layer would form, or last at a process's temperature, isn't tested here. Each reactant and product is at its lowest found, in a cell of its own with the whole layer.", "the_layer_alone_in_rev-vdW-DF2": {"copies_by_their_bonds": {"Cl to 1 Al and 1 Sc": 10}}, "search": "The learned potential PET-MAD began 18 scans and 40 guesses with the bonds half made, tried tops in 80 further arrangements of the spectators, and refined the lowest. DFT tried 3 of its lowest paths, and a lower one may exist. Moves between sites, of the spectators too, are taken to be faster than the step.", "known_errors": ["Against 15 barriers of small molecules on Ru, Rh, Ir and NiAl, derived from measurements (three are those of functionals that match molecular beams, one of them RPBE), the mean absolute error was 0.41 eV (46% of the mean size) in rev-vdW-DF2, 0.50 (55%) in r²SCAN+rVV10, 0.35 (39%) in optB88-vdW and 0.16 (18%) in RPBE. On average rev-vdW-DF2 put the 7 from the gas 0.56 eV (77%) too low, the 5 splittings on the surface 0.29 eV (31%) too low and the 3 recombinations 0.28 eV (22%) too high. In rev-vdW-DF2, 29 differences between them of over 0.2 eV (0.87 on average) were 58% off, and 86% had the right sign. So rev-vdW-DF2 missed our pass mark (0.2 eV and 25%, with differences under 50% off and 85% right in sign). RPBE met it. Trends between faces are barely tested. No measured case had a halogen, a precursor or a large ligand, or was on Mo or a silicide.", "That check is of clean faces. Among spectators only two values were checked, water's binding among O on Ru and CO's barrier to burning among O on Rh (with 0.44 of a layer, against the measured 0.5), and the mean absolute error was 0.18 eV (20% of the mean size) in rev-vdW-DF2, 0.33 (37%) in r²SCAN+rVV10, 0.18 (21%) in optB88-vdW and 0.27 (30%) in RPBE. These are too few for a pass.", "A lower arrangement may exist. A fragment that is no step's reactant has seldom had such a start.", "Of 161 random states and tops on covered faces, a search twice as long from another seed found one lower by over 0.1 eV for 29 (18%), by 1.12 eV at most, and only a higher one for 25. It found one for 1 of the 2 that had none.", "In 14 random cases with no spin in the narrower cells, VASP's r²SCAN+rVV10 gave the saddles' heights over their two ends within 0.008 eV of this program's on average (1.0% of their mean size), and 0.04 eV at worst."], "outcome": "The top is a saddle that was converged on DFT's forces, with a negative curvature along its mode. DFT relaxations from its two sides gave the structures before and after it. Those could stop at 0.05 eV/Å, so either may be a shelf and no true minimum.", "top_above_the_reactants_eV": {"covered": {"rev-vdW-DF2": 0.32, "r²SCAN+rVV10": 0.28, "optB88-vdW": 0.35, "RPBE": 0.67, "range": "0.39 eV, 96% of their mean size (0.07 eV without RPBE)"}}, "top_above_the_free_molecule_eV": {"covered": {"rev-vdW-DF2": 0.14, "r²SCAN+rVV10": 0.06, "optB88-vdW": 0.14, "RPBE": 0.87, "range": "0.81 eV, 268% of their mean size (0.08 eV without RPBE)", "signs": "agree"}}, "top_above_the_products_eV": {"covered": {"rev-vdW-DF2": 1.71, "r²SCAN+rVV10": 1.87, "optB88-vdW": 1.75, "RPBE": 1.49, "range": "0.38 eV, 22% of their mean size (0.16 eV without RPBE)"}}, "reaction_energy_eV": {"covered": {"rev-vdW-DF2": -1.38, "r²SCAN+rVV10": -1.6, "optB88-vdW": -1.4, "RPBE": -0.82, "range": "0.78 eV, 60% of their mean size (0.22 eV without RPBE)", "signs": "agree"}, "clean": {"rev-vdW-DF2": -1.82, "r²SCAN+rVV10": -1.91, "optB88-vdW": -1.87, "RPBE": -1.61}}, "rates": {"about": "By transition-state theory, at kT/h over the highest in free energy of the top and the two sides, with no tunnelling, diffusion or count of equivalent paths. Where two fragments meet, a constant is per site, and is to be multiplied by both coverages. The adsorbate's atoms vibrate harmonically on a rigid slab, with imaginary modes and those under 50 cm⁻¹ raised to that, which understates the entropy of what is loosely bound. They leave out the layer's own vibrations and the entropy of its arrangements.", "°C": [200, 300, 400], "forward": {"rev-vdW-DF2_zero_point_change_to_the_top_eV": -0.08, "rev-vdW-DF2_prefactor_over_the_top_at_300_°C_per_s": "2.5e+11", "log10_rate_constant_per_s": {"rev-vdW-DF2": [8.8, 9.2, 9.6], "r²SCAN+rVV10": [9.3, 9.7, 9.9], "optB88-vdW": [8.5, 9.0, 9.3], "RPBE": [5.1, 6.2, 6.9], "range": [4.2, 3.5, 3.0], "range_without_RPBE": [0.8, 0.7, 0.6]}}, "backward": {"rev-vdW-DF2_zero_point_change_to_the_top_eV": -0.09, "rev-vdW-DF2_prefactor_over_the_top_at_300_°C_per_s": "1.8e+13", "log10_rate_constant_per_s": {"rev-vdW-DF2": [-4.1, -1.0, 1.2], "r²SCAN+rVV10": [-5.8, -2.4, 0.0], "optB88-vdW": [-4.5, -1.4, 0.9], "RPBE": [-1.8, 0.9, 2.8], "range": [4.0, 3.3, 2.8], "range_without_RPBE": [1.7, 1.4, 1.2]}}, "from_the_gas": {"about": "Of an ideal gas that is trapped at every collision, and then either leaves or takes this step, on 15 sites a nm². It assumes a free way to where the path begins, which may be a ready hole in the layer, so the real chance may be orders of magnitude lower.", "collisions_per_site_and_s_at_10_Pa": [13000.0, 12000.0, 11000.0], "log10_chance_per_collision_if_the_way_in_is_free": {"rev-vdW-DF2": [-3.5, -3.3, -3.1], "r²SCAN+rVV10": [-2.7, -2.6, -2.5], "optB88-vdW": [-3.5, -3.2, -3.0], "RPBE": [-11.3, -9.7, -8.5], "range": [8.6, 7.1, 6.0], "range_without_RPBE": [0.8, 0.7, 0.6]}}}, "in_rev-vdW-DF2": {"apart": {"HCl*": "it lies clear of the slab", "Cl*": "Cl to 1 Al and 1 Sc", "H*": "H to 1 Al and 1 Sc"}, "along_the_path": {"before": {"eV_against_the_top_on_the_structures_mesh": -0.28, "parting_Cl1–H2_Å": 1.3, "bonded": "it lies clear of the slab"}, "top": {"eV_against_the_top_on_the_structures_mesh": 0.0, "parting_Cl1–H2_Å": 1.48, "bonded": "Cl to 1 Sc; H to 1 Sc"}, "after": {"eV_against_the_top_on_the_structures_mesh": -1.64, "parting_Cl1–H2_Å": 3.27, "bonded": "Cl to 1 Al and 1 Sc; H to 1 Al and 1 Sc"}}, "at_the_top": {"bonds_to_the_slab_Å": {"Cl1–Sc(s)": [2.77], "H2–Sc(s)": [2.25]}, "own_bonds_Å": {"Cl1–H2": 1.48}, "bader_charge_e": -0.39, "bader_charges_e": {"Cl1": -0.4, "H2": 0.01}, "work_function_eV": {"the_layer_alone": 5.17, "with_it": 5.25}, "wavenumbers_cm-1": "186i 73 157 309 414 1090", "to_the_nearest_spectators_Å": ["Cl1–Cl(l) 3.08", "Cl1–Cl(l) 3.22", "H2–Cl(l) 3.42"], "structure_Å": "Cl1 0.00 0.00 2.65; H2 0.23 -0.86 1.48; Sc(s) -0.88 0.50 0.07; Cl(l) -2.86 0.65 1.71; Cl(l) 3.04 0.57 1.76; Cl(l) 0.10 -4.27 1.72"}}, "notes": ["HCl* is bound differently on the clean face (Cl to 1 Sc), so the two faces' values are of unlike states.", "The clean face's top is no saddle.", "In RPBE the reactant lies above the free molecule at this structure, so barriers and rates from that state mean little there."], "doubts": ["Some of these results are doubtful; see the notes after them."], "notes_on_the_results": {"doubts": ["In rev-vdW-DF2 1 of 2 starts of HCl* on the clean face didn't stay as they were. The lowest of those became Cl* + H*, 1.77 eV below the given state, which may be short-lived."]}, "run_times": ["a search for a fragment's layers with the learned potential PET-MAD (80 atoms): 886 s on 16 vCPUs (AMD EPYC).", "anneals by molecular dynamics, and relaxations with a learned potential, and not DFT (74 atoms): 28 s on one shared H100.", "relaxations with a learned potential, and not DFT (74 atoms): 1 s on one shared H100.", "rev-vdW-DF2 relaxation of a slab in our DFT code, 5 runs (74 atoms): 23 to 51 s each on 16 vCPUs (AMD EPYC).", "rev-vdW-DF2 single point on a slab in our DFT code, with a search for lower electronic states, 4 runs (74 to 76 atoms): 25 to 207 s each on 16 vCPUs (AMD EPYC).", "a search for a fragment's poses with the learned potential PET-MAD (66 atoms): 137 s on 16 vCPUs (Intel Xeon).", "a search for a step's saddles with the learned potential PET-MAD, 2 runs (66 to 76 atoms): 424 to 1,855 s each on 16 vCPUs (AMD EPYC).", "a search for a fragment's poses among spectators with the learned potential PET-MAD (76 atoms): 341 s on 16 vCPUs (Intel Xeon).", "rev-vdW-DF2 search for a saddle and its ends in our DFT code, with the learned potential PET-MAD choosing the steps (76 atoms): 1,919 s on 16 vCPUs (Intel Xeon).", "r²SCAN+rVV10 single point on a slab in our DFT code, with a search for lower electronic states, 2 runs (74 to 76 atoms): 117 to 120 s each on 16 vCPUs (AMD EPYC, Intel Xeon).", "optB88-vdW single point on a slab in our DFT code, with a search for lower electronic states, 2 runs (74 to 76 atoms): 42 to 51 s each on 16 vCPUs (AMD EPYC, Intel Xeon).", "RPBE single point on a slab in our DFT code, with a search for lower electronic states, 2 runs (74 to 76 atoms): 18 to 29 s each on 16 vCPUs (AMD EPYC).", "rev-vdW-DF2 force constants of an adsorbate by finite differences in our DFT code (76 atoms): 121 s on 16 vCPUs (AMD EPYC)."]}